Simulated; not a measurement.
{"material": "amorphous Nb₃₃Al₂₉Ti₂₀Ge₁₈ oxide", "nominal_atomic_percent": {"Al": 9.6, "Ge": 5.96, "Nb": 10.93, "O": 66.89, "Ti": 6.62}, "how_its_cells_were_made": "The learned potential PET-MAD-S 1.6 cooled 6 melts of about 100 atoms (starting temperature 3700 to 4100 K) at 81 to 90 K/ps, with its pressure corrected to DFT's, to 45% of their starting temperature, and then to 300 K in a few ps. VASP, in r²SCAN+rVV10 without spin, then relaxed each glass's atoms and volume at 0 K. Springs kept the hot anions from pairing. So fast a quench leaves more disorder than a real glass has, and the composition may really crystallise or unmix.", "cell": "Number 1 of 6. One cell's values scatter about the glass's.", "atoms_in_the_cell": {"Al": 9, "Ge": 6, "Nb": 11, "O": 67, "Ti": 7}, "structure": {"method": "A learned potential's quench, last relaxed in r²SCAN+rVV10 by our DFT code.", "cubic_cell_side_angstrom": 10.82, "positions_angstrom": {"Al": [[2.92, 1.77, 8.18], [3.89, 4.38, 7.68], [1.27, 6.87, 1.45], [8.1, 6.97, 5.03], [10.65, 5.05, 4.11], [8.33, 8.55, 8.0], [5.72, 6.86, 2.35], [2.52, 4.16, 2.57], [3.77, 9.6, 6.87]], "Ge": [[1.3, 7.76, 6.48], [1.8, 3.87, 5.91], [6.41, 10.72, 5.38], [5.76, 9.93, 9.45], [6.73, 4.63, 5.82], [8.25, 8.8, 2.13]], "Nb": [[10.7, 8.1, 3.8], [9.16, 6.6, 10.49], [10.61, 0.13, 8.8], [4.67, 2.23, 10.57], [1.27, 1.06, 1.59], [9.18, 0.71, 0.71], [2.83, 9.36, 10.23], [2.67, 0.77, 4.97], [5.53, 2.52, 3.27], [8.09, 3.92, 9.72], [9.92, 10.59, 5.77]], "O": [[10.03, 8.98, 2.09], [3.97, 3.8, 0.22], [5.01, 1.35, 1.46], [10.31, 1.13, 2.22], [0.08, 6.75, 0.17], [9.82, 6.35, 5.03], [9.38, 4.08, 3.41], [1.64, 8.28, 2.52], [3.84, 5.52, 9.02], [5.01, 9.71, 0.22], [9.22, 10.02, 7.64], [6.56, 6.16, 5.06], [6.44, 8.54, 2.43], [1.65, 7.39, 4.78], [3.25, 4.84, 6.07], [6.01, 0.84, 9.32], [8.42, 4.55, 6.34], [2.2, 3.29, 7.67], [2.39, 5.51, 1.45], [4.12, 9.68, 2.77], [1.54, 2.17, 5.41], [6.17, 0.5, 3.69], [9.44, 7.39, 8.79], [7.16, 5.84, 2.55], [5.13, 6.43, 0.74], [8.99, 4.76, 0.55], [8.61, 8.1, 3.79], [3.22, 0.53, 6.98], [1.52, 4.4, 4.03], [3.14, 1.24, 9.89], [4.41, 2.72, 8.44], [6.91, 8.83, 8.92], [5.42, 9.55, 6.15], [4.16, 1.67, 4.59], [2.02, 0.49, 3.21], [6.31, 1.29, 6.48], [1.87, 2.77, 1.66], [10.78, 10.13, 4.2], [9.64, 4.65, 8.57], [0.57, 0.08, 6.97], [10.44, 1.96, 8.37], [6.48, 3.36, 4.63], [10.6, 8.55, 5.93], [2.31, 10.34, 0.84], [1.3, 9.78, 9.25], [0.64, 6.4, 7.34], [4.2, 9.58, 8.69], [7.76, 10.48, 1.59], [8.6, 2.27, 0.06], [4.28, 7.08, 3.37], [8.0, 2.72, 8.09], [9.16, 10.37, 10.02], [2.65, 8.3, 7.35], [4.2, 3.73, 2.94], [0.26, 0.88, 10.69], [0.03, 4.24, 6.06], [8.06, 10.18, 5.32], [8.26, 7.34, 6.73], [6.93, 3.01, 2.06], [0.08, 6.38, 2.81], [2.99, 9.63, 5.15], [7.51, 5.64, 9.6], [9.48, 1.69, 5.84], [2.63, 7.61, 0.01], [6.32, 3.23, 9.92], [5.74, 4.14, 7.16], [8.18, 7.76, 0.66]], "Ti": [[9.7, 5.99, 7.21], [3.71, 5.79, 10.77], [3.09, 8.33, 3.69], [6.22, 2.27, 7.93], [9.64, 3.01, 7.01], [5.54, 10.25, 2.04], [8.12, 4.39, 2.23]]}}, "density": {"method": "The volume that VASP's r²SCAN+rVV10 gave after the learned potential's quench.", "known_error": "It was 4% from the measured density (root mean square) in 45 oxide glasses and dense films.", "g_per_cm3": 4.07}, "thermal_conductivity": {"method": "Calculated by the harmonic theory of Allen and Feldman, in r²SCAN+rVV10 without spin, by our plane-wave PAW DFT code. That relaxed the cell's atoms again at its volume, to 0.003 eV/Å, and found its force constants by perturbation theory, at 500 eV and Γ. They were interpolated to 4×4×4 wavevectors, with the long-ranged forces of the Born charges. A mode's diffusivity sums its couplings to the others by the heat flux, and we gave that sum's delta function a Gaussian's standard deviation of 1.2 meV, which is four spacings of the lower half of the modes. The modes have Bose–Einstein statistics, and the structure is frozen at every temperature. Anharmonicity, the long free paths of sound waves, any electrons' heat and a film's interfaces are left out.", "known_error": "It usually reads low, and it failed its check on films. For about 55 bulk oxide glasses at room temperature, it gave a median 0.8 of the measured value, and 0.65 to 1.1 for eight in ten. About a quarter of those were measured as diffusivities, which we multiplied by our own heat capacities. For 19 oxide and nitride films the median was 0.8 too, but that range was 0.5 to 1.6, and it predicted the changes between one laboratory's films no better than assuming none. In–Zn and In–Ga–Zn oxides read 0.45 to 0.75, and no oxide of Hf or Zr could be checked. Other temperatures are nearly unchecked, and the cold values can be much lower still, as Si₃N₄'s was at 100 K.", "at_300_k_w_per_m_k": 0.899, "along_x_y_and_z_at_300_k_w_per_m_k": [0.875, 0.865, 0.955], "by_temperature_w_per_m_k": {"100 K": 0.427, "150 K": 0.605, "200 K": 0.734, "250 K": 0.828, "300 K": 0.899, "400 K": 0.991, "500 K": 1.04, "600 K": 1.08}}, "dielectric_response": {"method": "Perturbation theory in r²SCAN+rVV10 by our DFT code, on a shifted 2×2×2 mesh, with the ions' part from the harmonic modes at Γ. One soft mode can dominate that part in a cell.", "known_error": "These weren't themselves checked against measurements. In 356 oxide cells both constants were a median 2% above those of a method in VASP, whose static constant erred by about 25% against measured oxides. That one was 1.6 to 1.8 times too high for five of nine films with much La or Zr, and only 0.4 to 0.6 of the four highest measured constants, those of Nb₂O₅, SrTa₂O₆, LaLuO₃ and a bismuth borate.", "electronic_dielectric_constant": 4.0, "static_dielectric_constant": 14.1, "mean_born_charges_e": {"Al": 3.16, "Ge": 3.79, "Nb": 5.64, "O": -2.17, "Ti": 4.6}}, "run_times": ["r²SCAN+rVV10 relaxation, perturbation theory with a field and Allen–Feldman sums in our DFT code (100 atoms): 497 s on 16 vCPUs (AMD EPYC)."]}